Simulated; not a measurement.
{"formula": "HgGa2S4", "space_group": "I-4", "property": "relaxed structure and ground state", "method": {"name": "r²SCAN+rVV10", "program": "dft", "spin_orbit_shift_from": {"band gap": "r²SCAN+rVV10+SOC", "formation energy": "r²SCAN+rVV10+SOC"}, "in_general": "The crystal is relaxed with density functional theory in a plane-wave PAW code, using r²SCAN+rVV10, with spin. That is r²SCAN, a meta-GGA functional, with the nonlocal rVV10 term for dispersion forces. DFT starts from a learned potential's guess (PET-MAD or PET-OMat) where that lies near the starting structure, and from the starting structure too where the guess goes far. A few collinear magnetic orders are tried wherever a moment survives, and the relaxation keeps the starting symmetry unless such an order lowers it. All this is at 0 K, for perfectly ordered crystals, without zero-point energy, spin–orbit coupling or a Hubbard U."}, "structure": {"cell": {"a": 5.544, "c": 10.194}, "sites": [["Hg", "2a", 0, 0, 0], ["Ga", "2b", 0, 0, 0.5], ["Ga", "2c", 0, 0.5, 0.25], ["S", "8g", 0.2276, 0.2304, 0.638]], "relaxed_in": "r²SCAN+rVV10", "starting_structure": "a measured one from the Crystallography Open Database", "before_relaxation": {"space_group": "I-4", "cell": {"a": 5.511, "c": 10.239}, "sites": [["Hg", "2a", 0, 0, 0], ["Ga", "2b", 0, 0, 0.5], ["Ga", "2c", 0, 0.5, 0.25], ["S", "8g", 0.2282, 0.2325, 0.6374]]}}, "values": {"volume_Å3_per_atom": 22.38, "density_g_per_cm3": 4.96, "formation_energy_eV_per_atom": -0.678, "cohesive_energy_eV_per_atom": 3.41, "band_gap_eV": 2.07, "least_direct_gap_eV": 2.07, "formation_energy_with_spin_orbit_eV_per_atom": -0.682, "band_gap_with_spin_orbit_eV": 2.05, "magnetic_order": "none"}, "measured": ["Measured at an unlisted temperature: a = 5.511 Å and c = 10.239 Å (Schwer and Krämer, Zeitschrift für Kristallographie 190, 103, 1990; COD 8104319). The relaxed volume is 0.8% larger. In the measured cell, the relaxed fractional coordinates put every atom within 0.02 Å of its measured place."], "notes_on_the_results": {"notes": ["Relaxed HgGa₂S₄: space group I-4, 7 atoms in the primitive cell, 22.38 Å³ per atom, 4.96 g/cm³", "Neighbours: Hg has 4 S at 2.55 Å [HgS₄ tetrahedron]. Ga1 has 4 S at 2.28 Å [GaS₄ tetrahedron, angles 104 to 112°]. Ga2 has 4 S at 2.28 Å [GaS₄ tetrahedron, angles 104 to 120°]. S has 2 Ga at 2.28 Å (111° apart) and 1 Hg at 2.55 Å. The shortest Hg–Ga distance is 3.77 Å and Ga–Ga 3.77 Å.", "Formation energy: −0.678 eV per atom, from solid Hg (space group R-3m), α-Ga (space group Cmce) and orthorhombic S₈ (space group Fddd).", "Magnetism: no moments survive from a start with parallel spins.", "Band gap (r²SCAN+rVV10): 2.07 eV, direct, at Γ.", "Band gap in r²SCAN+rVV10, with spin–orbit coupling: 2.05 eV, against 2.07 eV without it. With it the gap is direct, or nearly so.", "In r²SCAN+rVV10 the coupling lowers the formation energy by 0.004 eV per atom, to −0.682."]}, "run_times": {"this_calculation": ["r²SCAN+rVV10 single point, 3 runs (7 atoms): from 4 s (36 k-points) to 8 s (4×4×4 k-mesh, spin-polarised) on 4 vCPUs (AMD EPYC), summing to 19 s.", "r²SCAN+rVV10 relaxation (7 atoms, 4×4×4 k-mesh, 5 steps): 9 s on 4 vCPUs (AMD EPYC).", "r²SCAN+rVV10 single point with band energies, 2 runs (7 atoms, 4×4×4 k-mesh): 5 s (bands at 18 k-points) and 10 s (bands at 80 k-points) on 4 vCPUs (AMD EPYC).", "r²SCAN+rVV10+SOC single point with band energies (7 atoms, 36 k-points, bands at 9 k-points): 10 s on 4 vCPUs (AMD EPYC).", "Together these used 3.5 vCPU-minutes."]}}